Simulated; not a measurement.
{"formula": "Tl2BiW3O12", "space_group": "R-3m", "property": "electric field gradients and quadrupole couplings", "method": {"name": "r²SCAN", "program": "dft", "known_error": "In our tests on 74 crystals, none a known magnet or with a U, 83 quadrupole couplings lay typically 10% from the measured ones, but small ones can be far off, and in four salts with nearly degenerate d orbitals Fe's Mössbauer splittings were mostly 1.6 to 3 times too large."}, "notes": ["The gradients are for atoms at rest. Vzz is the tensor's principal value of largest size. A coupling is the size of eQVzz/h, for the isotope's tabulated quadrupole moment Q (Stone, IAEA, INDC(NDS)-0833, 2021, and for Bi arXiv:2503.19488). A site's number counts its element's sites in the structure's order. The gradients are calculated with harder PAW data than usual, which can change the gradients at elements other than Bi by about a tenth.", "Spin–orbit coupling is left out, which can move the gradients at and beside Tl, Bi and W. In our tests it moved some heavy elements' by next to nothing, and Bi's in Bi₂Se₃ by over half.", "The gradients are those of the magnetic state, whose order, uneven filling of the orbitals or slight distortion can give a site a gradient or an asymmetry that the structure's symmetry forbids. Where it makes a site's atoms differ, the largest is given. An NQR line leaves out the hyperfine field of that order, which would split it.", "The remaining notes are on the crystal's structure and ground state.", "Without a U, r²SCAN can turn an insulating oxide or halide with moments into a metal.", "r²SCAN can give a metal moments that are too large, or that the real one lacks, and can choose the wrong order."], "caution": "Some of these results are doubtful; see the notes after them.", "structure": {"cell": {"a": 7.366, "c": 18.517}, "sites": [["Tl", "6c", 0, 0, 0.346], ["Bi", "3a", 0, 0, 0], ["W", "9d", 0.5, 0, 0.5], ["O", "18h", 0.1201, 0.8799, 0.1772], ["O", "18h", 0.147, 0.853, 0.9348]], "relaxed_in": "r²SCAN", "starting_structure": "a calculated one from the Alexandria database"}, "values": {"sites": {"Tl": {"Vzz_1e21_V_per_m2": 1.85, "asymmetry": 0.0}, "Bi": {"Vzz_1e21_V_per_m2": -1.72, "asymmetry": 0.0, "Vzz_axis": "along c", "isotope": "209Bi", "quadrupole_coupling_size_MHz": 17.5, "highest_NQR_line_MHz": 2.92}, "W": {"Vzz_1e21_V_per_m2": -15.5, "asymmetry": 0.88}, "O1": {"Vzz_1e21_V_per_m2": 2.74, "asymmetry": 0.98, "isotope": "17O", "quadrupole_coupling_size_MHz": 1.7, "highest_NQR_line_MHz": 0.451}, "O2": {"Vzz_1e21_V_per_m2": 6.17, "asymmetry": 0.18, "isotope": "17O", "quadrupole_coupling_size_MHz": 3.82, "highest_NQR_line_MHz": 1.14}}}, "ground_state": {"method": "r²SCAN", "program": "dft", "energy_above_hull_meV_per_atom": 92, "magnetic_order": "ferromagnetic", "kind_of_order_is_decided_in_this_method": false}, "notes_on_the_results": {"notes": ["By Löwdin's projections, Bi's p orbital along the axis of Vzz holds 0.52 electrons, and the two across it 0.52 each on average. These counts move charge from anions to cations, so they compare only between sites with like neighbours, and to about 0.03 electron. In our tests an imbalance of under 0.2 electron followed the gradient poorly.", "At Tl, W, O1 and O2, a coarser mesh of k-points may change the gradient by up to a quarter, or by 0.04 × 10²¹ V/m² where it is small.", "Where the asymmetry is near 1, Vzz's sign and axis say little.", "The remaining notes are on the crystal's structure and ground state.", "The magnetic order is undecided, since the lowest states are too close to rank with confidence.", "The ground state's Fermi level lies about 0.4 eV above a gap of about 1.0 eV, with 1 electron between them for every 18 atoms, and about 0.7 eV below a gap of about 0.9 eV, with 1 hole between them for every 18 atoms."]}, "run_times": {"this_property": ["r²SCAN single point with electric field gradients, 2 runs (18 atoms, spin-polarised, 800 eV cutoff): 36 s (7×7×7 k-mesh) and 63 s (9×9×9 k-mesh) on 16 vCPUs (AMD EPYC).", "r²SCAN single point (18 atoms, 7×7×7 k-mesh, spin-polarised): 18 s on 16 vCPUs (AMD EPYC).", "Together these used 31 vCPU-minutes."]}}